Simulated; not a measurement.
{"formula": "Ba6Os2ON6", "space_group": "R-3", "property": "relaxed structure and formation energy", "method": {"name": "r²SCAN", "program": "dft", "known_error": "On compounds other than oxides and halides in our tests, it missed measured formation enthalpies by 0.06 eV per atom and volumes by 1.6% on average. Its competing phases and elements may have used any of our builds. Put on one zero, their energies agreed within 0.13 meV per atom in nine of ten, but about one magnetic run in fifty ended in another state."}, "notes": ["A learned potential took the relaxation's first steps, and DFT finished it. No distortion of lower symmetry was looked for, except any that an order of spins or orbitals brings, so the crystal may be unstable against one.", "The values with spin–orbit coupling rest on a further run, with no atom moved and the spins started along c. All the others leave it out.", "The hull is built from a list of measured and predicted phases of these elements, in the same method. Most of those were relaxed by a learned potential and then loosely by DFT, which in a few left the potential's cell as it was.", "In our tests the cohesive energies of 22 transition metals missed by 0.4 eV per atom on average, and a compound carries its elements' errors in proportion.", "The formation energy is relative to bcc Ba, hcp Os, O₂ molecules and N₂ molecules.", "Our list of phases has no other structure of this formula, so none was compared.", "The magnetic orders were compared without spin–orbit coupling, which is strong on Os, and can change which is lowest.", "r²SCAN can give a metal moments that are too large, or that the real one lacks, and can choose the wrong order."], "caution": "Some of these results are doubtful; see the notes after them.", "values": {"formation_energy_eV_per_atom": -0.987, "energy_above_hull_meV_per_atom": 0, "cohesive_energy_eV_per_atom": 4.99, "band_gap_eV": 0.0, "states_at_fermi_level_per_eV_per_atom": 0.26, "unenhanced_sommerfeld_coefficient_mJ_per_K2_per_mol_of_atoms": 0.61, "density_g_per_cm3": 6.62, "volume_Å3_per_atom": 21.8, "magnetic_order": "ferromagnetic", "kind_of_order_is_decided_in_this_method": false, "net_moment_μB_per_formula_unit": 2.0, "formation_energy_with_spin_orbit_eV_per_atom": -0.985, "band_gap_with_spin_orbit_eV": 0.0, "states_at_fermi_level_with_spin_orbit_per_eV_per_atom": 0.26, "dimensions_of_bonding": 3, "is_polar": false, "nearest_neighbours_Å": {"Os–N": 1.82, "Ba–O": 2.71}, "neighbours": {"Ba": "1 O at 2.71 Å and 5 N at 2.84 to 3.03 Å", "Os": "3 N at 1.82 Å [OsN₃ trigonal plane]", "O": "6 Ba at 2.71 Å", "N": "1 Os at 1.82 Å and 5 Ba at 2.84 to 3.03 Å"}, "shortest_distances_of_other_pairs_Å": {"Ba–Os": 3.43, "Ba–Ba": 3.65}, "lowest_mixture_of_other_formulas": [{"formula": "Ba3OsN3", "space_group": "P6_3/m", "share_of_atoms": 0.622, "formation_energy_eV_per_atom": -0.702, "structure_is_from": "the Materials Project"}, {"formula": "Ba3OsON4", "space_group": "I4/mcm", "share_of_atoms": 0.3, "formation_energy_eV_per_atom": -1.172, "structure_is_from": "our own calculations"}, {"formula": "BaO", "space_group": "Fm-3m", "share_of_atoms": 0.067, "formation_energy_eV_per_atom": -2.759, "structure_is_from": "the Materials Project"}, {"formula": "Os", "share_of_atoms": 0.011}], "energy_above_that_mixture_meV_per_atom": -15}, "structure": {"cell": {"a": 8.087, "c": 17.32}, "sites": [["Ba", "18f", 0.0146, 0.4317, 0.7482], ["Os", "6c", 0, 0, 0.2492], ["O", "3a", 0, 0, 0], ["N", "18f", 0.0061, 0.2277, 0.2486]], "relaxed_in": "r²SCAN", "before_relaxation": {"source": "a calculated one from the Materials Project", "space_group": "R-3", "cell": {"a": 8.171, "c": 17.483}, "sites": [["Ba", "18f", 0.0149, 0.4324, 0.7486], ["Os", "6c", 0, 0, 0.2529], ["O", "3a", 0, 0, 0], ["N", "18f", 0.0001, 0.2239, 0.2511]]}}, "notes_on_the_results": {"notes": ["The states at the Fermi level are averaged over about 0.1 eV. Its bands overlap so little that this average may be what gives it most of them, so they and the Sommerfeld coefficient are only rough.", "Through its 1 O and 5 N, Ba shares faces with 2 Ba, edges with 6 Ba and 1 Os, and corners with 7 Ba (Ba–N/O–Ba 97 to 180°) and 3 Os. Through its 3 N, Os shares edges with 3 Ba, and corners with 9 Ba.", "The relaxed crystal is itself among the listed phases, one from the Materials Project, and the Materials Project or the COD lists a sample in its space group.", "The magnetic order is undecided, since the lowest states are too close to rank with confidence.", "A distortion to a lower symmetry strains the crystal by up to 0.6% and shifts atoms by up to 0.04 Å, which is averaged out in the structure that is given. Before that averaging, Os has 3 N (2 at 1.81 and 1 at 1.83 Å).", "It has no gap, as the valence and conduction bands overlap, by at least 0.10 eV.", "With spin–orbit coupling it has no gap, as the valence and conduction bands, of both spins together, overlap by at least 0.06 eV. Without it there is none, as they overlap by at least 0.10 eV. The two overlaps come from different k-points, so a change in them needn't all be the coupling's."]}, "run_times": {"relaxation_and_ground_state": ["r²SCAN single point, 3 runs (15 atoms): from 14 s (3×3×3 k-mesh, spin-polarised) to 18 s (162 k-points, light settings) on 4 vCPUs (AMD EPYC), summing to 49 s.", "r²SCAN single point, 24 runs (spin-polarised): from 13 s (15 atoms, 6×6×6 k-mesh, light settings) to 1.7 min (30 atoms, 200 k-points) on 16 vCPUs, summing to 13 min.", "r²SCAN relaxation, 7 runs (spin-polarised): from 18 s (15 atoms, 5×5×5 k-mesh, 5 steps) to 3.8 min (15 atoms, 5×5×5 k-mesh, 16 steps) on 16 vCPUs (AMD EPYC), summing to 12 min.", "r²SCAN single point with band energies, 5 runs (15 atoms, 294 k-points, spin-polarised): from 48 s (bands at 30 k-points) to 80 s (bands at 324 k-points) on 16 vCPUs (AMD EPYC), summing to 5.0 min.", "r²SCAN single point with density of states (15 atoms, 4×4×4 k-mesh, 8×8×8 k-mesh for the density of states, spin-polarised): 32 s on 16 vCPUs (AMD EPYC).", "r²SCAN+SOC single point with density of states (15 atoms, 4×4×4 k-mesh, 8×8×8 k-mesh for the density of states): 8.0 min on 16 vCPUs (AMD EPYC).", "r²SCAN+SOC single point with band energies (15 atoms, 4×4×4 k-mesh, bands at 14 k-points): 2.5 min on 16 vCPUs (AMD EPYC).", "Together these used 11 vCPU-hours."]}}